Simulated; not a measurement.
{"formula": "AgPdMoO5", "space_group": "C2/c", "property": "magnetic ground state among collinear orders", "method": {"name": "r²SCAN", "program": "dft", "known_error": "On oxides and halides that come out as metals without a U in our tests, it told rightly whether a magnet has a net moment or is an antiferromagnet in 25 of 44, and gave moments to 32 of 38 that have no magnetic order. Its competing phases and elements may have used any of our builds. Put on one zero, their energies agreed within 0.13 meV per atom in nine of ten, but about one magnetic run in fifty ended in another state."}, "notes": ["The moments are spins alone, and a site's is that within a sphere whose radius is about 0.4 of its atom's shortest bond.", "A label such as O1 counts that element's sites, in the structure's order.", "Without a U, r²SCAN can turn an insulating oxide or halide with moments into a metal.", "r²SCAN can give a metal moments that are too large, or that the real one lacks, and can choose the wrong order."], "caution": "Some of these results are doubtful; see the notes after them.", "structure": {"cell": {"a": 7.011, "b": 11.206, "c": 6.754, "beta": 111.61}, "sites": [["Ag", "4e", 0, 0.2791, 0.25], ["Pd", "4a", 0, 0, 0], ["Mo", "4e", 0, 0.623, 0.25], ["O", "4e", 0, 0.0782, 0.25], ["O", "8f", 0.0929, 0.2835, 0.5966], ["O", "8f", 0.1979, 0.4708, 0.9219]], "relaxed_in": "r²SCAN", "starting_structure": "a calculated one from the Alexandria database"}, "values": {"magnetic_order": "ferromagnetic", "kind_of_order_is_decided_in_this_method": false, "net_moment_μB_per_formula_unit": 1.0, "magnetisation_T": 0.095, "site_moments_μB": {"Ag": 0.14, "Pd": 0.31, "O1": 0.41}, "spin_polarisation_at_fermi_level_percent": -100, "whole_band_gap_of_the_insulating_spin_eV": 1.97, "list_of_orders": [{"order": "parallel spins", "energy_meV_per_magnetic_atom": 0}, {"order": "spins opposed in none of the Pd–Pd pairs at 6.57 Å and all at 6.61 Å", "energy_meV_per_magnetic_atom": 1.3}, {"order": "spins opposed in all of the Pd–Pd pairs at 6.57 Å and half at 6.61 Å", "energy_meV_per_magnetic_atom": 1.7}, {"order": "parallel spins (0.3 μB on only half of the Pd)", "energy_meV_per_magnetic_atom": 15.6}]}, "ground_state": {"method": "r²SCAN", "program": "dft", "energy_above_hull_meV_per_atom": 111}, "notes_on_the_results": {"notes": ["By their coarse meshes of k-points, the list's energies can be several meV off.", "The polarisation is averaged over about 0.1 eV, and is negative since it favours the minority spin.", "The magnetic order is undecided, since the lowest states are too close to rank with confidence. One of them has opposed spins and no net moment, and the values are for another.", "This is the lowest state found from 12 collinear starts. The list's distances and energies, per Pd, are from rougher runs with fewer k-points, on the structure relaxed from parallel spins. With the full k-points, and relaxed only where that promised a gain, the best other state lies 1.3 meV per Pd higher. The list leaves out the state without moments, which lies at +48.", "It is a half-metal, with its gap in the majority spin."]}}